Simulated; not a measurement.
{"formula": "Cs2AgBiBr6", "space_group": "Fm-3m", "property": "the elastic constants, and the bulk, shear and Young's moduli, in a hybrid", "method": {"name": "small strains in a hybrid, starting from the crystal as relaxed in r²SCAN0", "program": "dft", "run_in": "r²SCAN0", "as_run": ["The DFT code strained the relaxed crystal in r²SCAN0. Its stresses are corrected for a coarse k-mesh by runs of r²SCAN."], "in_general": "The crystal is strained slightly along each independent direction, in the hybrid that relaxed it and its own magnetic order. Each cell's atoms are relaxed on a coarse k-mesh, and r²SCAN's change of stress on a fine one corrects for that, except in a magnetic or correlated insulator, or where a strain nearly closes r²SCAN's gap. The moduli are Hill's means at 0 K. The DFT code relaxes the crystal and each strained cell's atoms, and gives the stresses. Our own scripts combine them and fit the constants."}, "notes": ["The DFT code strained the relaxed crystal in r²SCAN0. Its stresses are corrected for a coarse k-mesh by runs of r²SCAN."], "values": {"bulk_modulus_in_GPa": 24, "shear_modulus_in_GPa": 10, "Young's_modulus_in_GPa": 25}, "structure": {"cell": {"a": 11.327}, "sites": [["Cs", "8c", 0.25, 0.25, 0.25], ["Ag", "4a", 0, 0, 0], ["Bi", "4b", 0.5, 0.5, 0.5], ["Br", "24e", 0.2495, 0, 0]], "relaxed_in": "r²SCAN0", "starting_structure": "a calculated one from the Materials Project"}, "notes_on_the_results": {"notes": ["Elastic constants in GPa (atoms relaxed under strains of about 1%): C₁₁ = 41.2, C₁₂ = 16.0, C₄₄ = 7.9.", "A polycrystal, by Hill's mean: bulk modulus 24.4 GPa, shear modulus 9.5 GPa, Young's modulus 25.3 GPa, Poisson's ratio 0.33.", "Held at the hybrid's lattice and not its own, and with its atoms relaxed, r²SCAN gives a bulk modulus of 25.3 GPa and a shear modulus of 9.8 GPa."]}, "run_times": {"this_calculation": ["r²SCAN relaxation in a fixed cell for the elastic constants (10 atoms, 4×4×4 k-mesh, 3 steps): 11 s on 4 vCPUs (AMD EPYC).", "r²SCAN relaxation in a fixed cell for the elastic constants, 2 runs (10 atoms, 4×4×4 k-mesh): 12 s (4 steps) and 13 s (5 steps) on 16 vCPUs (AMD EPYC).", "r²SCAN0 relaxation in a fixed cell for the elastic constants, 2 runs (10 atoms, 16 k-points, 2 steps): 65 to 81 s each on 16 vCPUs.", "r²SCAN single point for the elastic constants, 4 runs (10 atoms): from 4 s (16 k-points) to 8 s (4×4×4 k-mesh) on 4 vCPUs (AMD EPYC), summing to 23 s.", "Together these used 48 vCPU-minutes."]}}